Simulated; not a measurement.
{"formula": "C7H8BrNO2S", "space_group": "P2_1/c", "property": "electric field gradients and quadrupole couplings", "method": {"name": "r²SCAN+rVV10", "program": "dft", "known_error": "In our tests on 74 crystals, 83 quadrupole couplings of various elements lay typically 10% from the measured ones, and within 25% four times in five, though small ones can be far off."}, "notes": ["The gradients are for atoms at rest. Vzz is the tensor's principal value of largest size. A coupling is the size of eQVzz/h, for the isotope's tabulated quadrupole moment Q (Stone, IAEA, INDC(NDS)-0833, 2021). A site's number counts its element's sites in the structure's order.", "Our tests had no ²H, and no ¹⁴N in a molecule. Where water or a CH₃, NH₃ or NH₄ group turns, a measured coupling is an average, and can be far smaller.", "The remaining notes are on the crystal's structure and ground state.", "In a crystal of molecules, the gap in r²SCAN+rVV10 was typically 35 to 45% narrower than by G₀W₀ in our tests."], "values": {"sites": {"C1": {"Vzz_1e21_V_per_m2": 2.28, "asymmetry": 0.05}, "C2": {"Vzz_1e21_V_per_m2": -2.93, "asymmetry": 0.18}, "C3": {"Vzz_1e21_V_per_m2": 2.5, "asymmetry": 0.13}, "C4": {"Vzz_1e21_V_per_m2": 2.65, "asymmetry": 0.15}, "C5": {"Vzz_1e21_V_per_m2": -3.42, "asymmetry": 0.77}, "C6": {"Vzz_1e21_V_per_m2": 2.64, "asymmetry": 0.23}, "C7": {"Vzz_1e21_V_per_m2": 2.71, "asymmetry": 0.22}, "H1": {"Vzz_1e21_V_per_m2": 2.79, "asymmetry": 0.04, "isotope": "2H", "quadrupole_coupling_size_MHz": 0.193, "highest_NQR_line_MHz": 0.146}, "H2": {"Vzz_1e21_V_per_m2": 2.67, "asymmetry": 0.04, "isotope": "2H", "quadrupole_coupling_size_MHz": 0.185, "highest_NQR_line_MHz": 0.14}, "H3": {"Vzz_1e21_V_per_m2": 2.72, "asymmetry": 0.04, "isotope": "2H", "quadrupole_coupling_size_MHz": 0.188, "highest_NQR_line_MHz": 0.143}, "H4": {"Vzz_1e21_V_per_m2": 3.22, "asymmetry": 0.19, "isotope": "2H", "quadrupole_coupling_size_MHz": 0.223, "highest_NQR_line_MHz": 0.178}, "H5": {"Vzz_1e21_V_per_m2": 2.86, "asymmetry": 0.08, "isotope": "2H", "quadrupole_coupling_size_MHz": 0.197, "highest_NQR_line_MHz": 0.152}, "H6": {"Vzz_1e21_V_per_m2": 2.81, "asymmetry": 0.07, "isotope": "2H", "quadrupole_coupling_size_MHz": 0.194, "highest_NQR_line_MHz": 0.149}, "H7": {"Vzz_1e21_V_per_m2": 2.9, "asymmetry": 0.06, "isotope": "2H", "quadrupole_coupling_size_MHz": 0.2, "highest_NQR_line_MHz": 0.153}, "H8": {"Vzz_1e21_V_per_m2": 2.86, "asymmetry": 0.06, "isotope": "2H", "quadrupole_coupling_size_MHz": 0.198, "highest_NQR_line_MHz": 0.151}, "O1": {"Vzz_1e21_V_per_m2": 12.2, "asymmetry": 0.14, "isotope": "17O", "quadrupole_coupling_size_MHz": 7.55, "highest_NQR_line_MHz": 2.26}, "O2": {"Vzz_1e21_V_per_m2": 11.8, "asymmetry": 0.19, "isotope": "17O", "quadrupole_coupling_size_MHz": 7.27, "highest_NQR_line_MHz": 2.17}, "N": {"Vzz_1e21_V_per_m2": -9.66, "asymmetry": 0.32, "isotope": "14N", "quadrupole_coupling_size_MHz": 4.78, "highest_NQR_line_MHz": 3.97}, "S": {"Vzz_1e21_V_per_m2": 4.11, "asymmetry": 0.45, "isotope": "33S", "quadrupole_coupling_size_MHz": 6.89, "highest_NQR_line_MHz": 3.56}, "Br": {"Vzz_1e21_V_per_m2": 73.4, "asymmetry": 0.07, "Vzz_axis": "towards a neighbouring C", "isotope": "79Br", "quadrupole_coupling_size_MHz": 548, "highest_NQR_line_MHz": 274}}}, "structure": {"cell": {"a": 9.626, "b": 5.623, "c": 15.992, "beta": 96.8}, "sites": [["C", "4e", 0.0077, 0.2436, 0.3976], ["C", "4e", 0.3228, 0.2468, 0.8341], ["C", "4e", 0.3336, 0.0289, 0.2983], ["C", "4e", 0.4281, 0.1642, 0.8945], ["C", "4e", 0.4437, 0.0227, 0.6206], ["C", "4e", 0.4519, 0.6092, 0.8199], ["C", "4e", 0.4548, 0.6964, 0.0821], ["H", "4e", 0.049, 0.6638, 0.1584], ["H", "4e", 0.0634, 0.6995, 0.558], ["H", "4e", 0.0856, 0.12, 0.4277], ["H", "4e", 0.1536, 0.1646, 0.7496], ["H", "4e", 0.2504, 0.536, 0.7523], ["H", "4e", 0.3718, 0.7402, 0.5358], ["H", "4e", 0.4192, -0.0099, 0.922], ["H", "4e", 0.4618, 0.7809, 0.7906], ["O", "4e", 0.0032, 0.1394, 0.1884], ["O", "4e", 0.1713, 0.6074, 0.4383], ["N", "4e", 0.208, 0.0989, 0.8033], ["S", "4e", 0.0952, 0.0023, 0.8656], ["Br", "4e", 0.2805, 0.208, 0.5901]], "relaxed_in": "r²SCAN+rVV10", "starting_structure": "a measured one from the Crystallography Open Database"}, "ground_state": {"method": "r²SCAN+rVV10", "program": "dft", "energy_above_hull_meV_per_atom": 279, "magnetic_order": "none"}, "notes_on_the_results": {"notes": ["Among the atoms of Br, Vzz lies along 2 different directions.", "By Löwdin's projections, Br's p orbital along the axis of Vzz holds 1.21 electrons, and the two across it 1.94 each on average. These counts move charge from anions to cations, so they compare only between sites with like neighbours, and to about 0.03 electron. In our tests such counts followed large changes of a gradient, but not always those of about 10%.", "The remaining notes are on the crystal's structure and ground state.", "Its volume ends 6% smaller than in the measured structure from which it began. The calculation leaves out thermal and zero-point expansion."]}, "run_times": {"this_property": ["r²SCAN+rVV10 single point with electric field gradients (80 atoms, 48 k-points): 20 s on 16 vCPUs (AMD EPYC).", "r²SCAN+rVV10 single point (80 atoms, 48 k-points): 74 s on 16 vCPUs (Intel Xeon).", "Together these used 25 vCPU-minutes."]}}